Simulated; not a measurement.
{"formula": "Nb3Ni6Al2", "space_group": "Im-3m", "property": "Bader charges", "method": {"name": "r²SCAN, with Bader's analysis of the density", "program": "our DFT code", "known_error": "In our tests on over 100 crystals, our DFT code's and VASP's mean charges of an element differed by 0.01 e in the median, and by about 0.3 e at most, in perchlorates, where our DFT code's match a calculation with all the electrons."}, "notes": ["A Bader charge is not an oxidation state: in a salt it's usually smaller, and in an alloy it also counts how the atoms share the space.", "Our own script averages the atoms' charges, and gives any maximum of the density on a bond between two like atoms of a non-metal or metalloid to those atoms.", "Electrons between the atoms, as in an electride, count as an atom's unless the density has a maximum there."], "values": {"mean_charges_e": {"Nb": 0.78, "Ni": -0.93, "Al": 1.63}, "mean_basin_volumes_Å3": {"Nb": 16.0, "Ni": 13.6, "Al": 6.7}}, "structure": {"cell": {"a": 8.296}, "sites": [["Nb", "12e", 0.2616, 0, 0], ["Ni", "24h", 0, 0.3458, 0.3458], ["Al", "8c", 0.25, 0.25, 0.25]], "relaxed_in": "r²SCAN", "starting_structure": "a calculated one from the Alexandria database"}, "ground_state": {"method": "r²SCAN", "program": "our DFT code", "energy_above_hull_meV_per_atom": 44, "magnetic_order": "none"}, "run_times": {"this_property": ["Our DFT code, r²SCAN single point with Bader charges (22 atoms, 7×7×7 k-mesh): 42 s on 4 vCPUs (Intel Xeon)."]}}